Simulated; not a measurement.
{"formula": "LiCoF6", "space_group": "P-1", "property": "refractive index and optical absorption", "method": {"name": "r²SCAN+U by independent particles, moved to HSE06's gap, without excitons, local fields, phonons or spin–orbit coupling", "program": "dft", "known_error": "We have no test on magnets, and in our tests on 54 other crystals with direct gaps over 1.2 eV, it missed the refractive index measured below the gap by 3% on average."}, "notes": ["The onsets share the error of HSE06's gap. In our tests on 44 magnetic insulators of 3d metals, HSE06 missed the measured gap, mostly an edge of absorption, by 0.7 eV on average, and was usually too wide.", "The remaining notes are on the crystal's structure and ground state.", "The crystal's structure is within 0.1 Å of space group R-3.", "In our tests on five chlorides and bromides, the gap in r²SCAN with a U was up to 1.5 eV too narrow. We have tested no fluoride, whose gap may be several eV too narrow.", "r²SCAN+U can choose the wrong magnetic order, or give one to a crystal that really has none.", "With a U, an order of the d orbitals can distort a crystal far more than it really does."], "caution": "Some of these results are doubtful; see the notes after them.", "structure": {"cell": {"a": 4.826, "b": 4.832, "c": 5.165, "alpha": 90.43, "beta": 117.62, "gamma": 119.73}, "sites": [["Li", "1a", 0, 0, 0], ["Co", "1g", 0, 0.5, 0.5], ["F", "2i", 0.1269, 0.724, 0.2664], ["F", "2i", 0.1379, 0.8661, 0.7352], ["F", "2i", 0.4564, 0.5942, 0.7305]], "relaxed_in": "r²SCAN+U (U = 2.3 eV on Co)", "starting_structure": "a calculated one from the Open Quantum Materials Database"}, "values": {"refractive_index_at_long_wavelengths": 1.96, "electronic_permittivity": 3.86, "refractive_index_at_589_nm": 2.13, "refractive_index_at_589_nm_by_polarisation": {"at 14° from b": 2.1, "at 14° from c": 2.13, "at 47° from a": 2.16}, "birefringence_at_long_wavelengths": 0.034, "birefringence_at_589_nm": 0.057, "abbe_number": 6.2, "onset_of_direct_absorption_at_1_per_μm_eV": 2.86, "onset_above_band_gap_eV": 0.06, "onset_of_direct_absorption_at_10_per_μm_eV": 2.96, "direct_absorption_at_589_nm_per_μm": 0, "efficiency_of_an_ideal_solar_cell_0.5_μm_thick_by_direct_absorption_percent": 6.2}, "ground_state": {"method": "r²SCAN+U", "program": "dft", "energy_above_hull_meV_per_atom": 23, "magnetic_order": "antiferromagnetic"}, "notes_on_the_results": {"notes": ["Every transition is moved up by 1.59 eV, which makes the least direct gap 2.86 eV, as in HSE06. The band gap in HSE06 is 2.79 eV, and without phonons nothing is absorbed between the two.", "The transition across r²SCAN+U's least direct gap is weak: its Kane energy 2|p|²/m is 0.02 eV, as a mean over polarisations. No transition at that point up to 3.0 eV higher has a mean Kane energy of 1 eV.", "Some polarisation reaches 1 per μm at 2.86 eV, and at 3.14 eV all of them do, a spread of 0.28 eV. The first polarisation lies at 58° from a and the last at 33° from b, 83° apart.", "Up to 10 eV, the mean ε₂, smoothed by 0.1 eV, has peaks of 5.9 at 3.7 eV, 4.2 at 4.6 eV, 6.5 at 6.7 eV and 3.3 at 7.5 eV.", "Sunlight (AM1.5G) offers 3.2 mA/cm² above the band gap of 2.79 eV, of which a film 500 nm thick on a mirror, with no reflection at its front, absorbs 2.7 by direct transitions. With only the radiative loss of a perfect absorber with that gap, a film's efficiency would be 6.2%. That is as uncertain as the absorption near the edge.", "The shift exceeds the gap that it corrects, so the strength of the absorption near the edge is uncertain. Where that absorption is strong, the index is uncertain too, even at long wavelengths. In a magnet one shift for all transitions is crude, and those within an ion's own shell, which colour many such crystals, are missing.", "The remaining notes are on the crystal's structure and ground state.", "The crystal's relaxation began in space group R-3 with 8 atoms in the primitive cell, and didn't keep that symmetry."]}, "run_times": {"this_property": ["HSE06 single point with band energies (16 atoms, 48 k-points, bands at 6 k-points, spin-polarised): 43 s on 16 vCPUs (AMD EPYC).", "r²SCAN+U single point with independent-particle optics (16 atoms, 224 k-points, 114 bands, k·p interpolation between the k-points, spin-polarised): 79 s on 16 vCPUs (Intel Xeon).", "r²SCAN+U single point with independent-particle optics (16 atoms, 224 k-points, 1 k-point for the optics, 31 empty bands, spin-polarised): 60 s on 16 vCPUs (Intel Xeon).", "Together these used 49 vCPU-minutes."]}}